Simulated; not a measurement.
{"formula": "SrNi2Zn", "space_group": "R-3m", "property": "optical response and colour of a metal", "method": {"name": "r²SCAN", "program": "dft", "known_error": "In our tests on 21 metals, its reflectance near 633 nm missed the measured one by 4 percentage points in the median, but by 19 to 28 in copper, TiN and AuAl₂, and in an earlier test by 38 in VN."}, "notes": ["The spectrum is that of independent particles, without local fields or spin–orbit coupling. The free electrons' damping isn't calculated, but taken as 0.1 eV. The transitions between bands are smeared by 0.1 eV, and their lifetimes, which would smooth peaks and dips, are left out.", "A reflectance is a flat surface's at normal incidence, and the colour is that of its mirror reflection in daylight. They and ε are means over polarisations. The film is free-standing and has that mean ε, and the sunlight is AM1.5G. The sphere is far smaller than the wavelength, and a value for a range is a mean over photon energy. The dip is the lowest clear local minimum from 390 to 750 nm, and its place is only rough.", "The lowest plasmon is taken as the first energy at which ε₁ rises through zero with an ε₂ under 2, or under 5 if that zero is sharp. The strongest peak of energy loss can lie far higher."], "values": {"unscreened_plasma_energy_of_free_electrons_eV": 4.71, "least_unscreened_plasma_energy_over_polarisations_eV": 2.76, "polarisation_of_plasmon_and_onset": "across c", "lowest_plasmon_eV": 6.09, "interband_onset_eV": null, "reflectance_percent": {"450 nm": 54, "550 nm": 52, "633 nm": 50, "650 nm": 51}, "permittivity_at_633_nm": {"ε1": -1.4, "ε2": 13}, "dip_in_reflectance": {"wavelength_nm": 600, "reflectance_percent": 49}, "interband_ε2": {"0.5 eV": 23, "0.75 eV": 22, "1 eV": 19, "1.25 eV": 14, "1.5 eV": 16, "2 eV": 13, "3 eV": 7.6, "5 eV": 2.4}, "plasmonic_quality_−ε1/ε2_at_633_nm": 0.11, "colour_CIELAB": {"L*": 77, "a*": -2, "b*": -2, "C*": 3}, "sunlight_absorbed_by_an_opaque_piece_percent": 43, "daylight_through_a_10_nm_film_percent": 31, "width_of_hyperbolic_range_eV": 0.0, "absorption_of_a_small_sphere_in_water_um2_per_um3": {"400 to 700 nm": 20, "700 to 1350 nm": 7.1}, "mean_interband_ε2_from_800_to_2500_nm": 18}, "structure": {"cell": {"a": 4.143, "c": 15.549}, "sites": [["Sr", "3a", 0, 0, 0], ["Ni", "6c", 0, 0, 0.1839], ["Zn", "3b", 0, 0, 0.5]], "relaxed_in": "r²SCAN", "starting_structure": "a calculated one from the Open Quantum Materials Database"}, "ground_state": {"method": "r²SCAN", "program": "dft", "energy_above_hull_meV_per_atom": 0, "magnetic_order": "none"}, "notes_on_the_results": {"notes": ["The free electrons' plasma energy is 4.71 eV (5.4 across c and 2.8 along c). The plasmon is given for light polarised across c, where the crystal conducts best. With the transitions between bands, the lowest plasmon lies at 6.09 eV, where that polarisation's ε₁ rises through zero and ε₂, with the free electrons' part, is 1.2. By axis, the lowest plasmons are: 6.09 eV across c and none under 8 eV (a zero at 0.57 eV is too damped) along c.", "Up to 8 eV, the mean ε₂ of the transitions between bands has a local peak of 3.8 at 7.0 eV. For light polarised across c, the ε₂ of the transitions between bands is already over 1 at 0.3 eV, the lowest energy that is looked at, so no onset is given. A clear window, in which it stays under 1 just above the plasmon, is looked for only where the plasmon lies under 5 eV.", "At 633 nm, by axis, ε is −4.6 + 14i across c and 4.9 + 11i along c. Depending on the polarisation, it reflects 56% across c and 39% along c, a contrast of 17 points.", "Between 0.5 and 5 eV, a small sphere of it in water absorbs with its most prominent peak at 4.68 eV, where its cross-section for each volume is 155 μm² per μm³ and ε is −2.8 + 2.3i for the polarisation that absorbs most. The sphere's plasmon needs ε₁ near −3.5 and a small ε₂.", "From 0.58 eV to 3.54 eV, ε₁ is negative for one polarisation and positive for another, and that is the widest of several such stretches. But to count as hyperbolic it has to be larger in size than ε₂ in both, and no such range is 0.05 eV wide. Within that stretch it comes nearest at 0.66 eV, where ε is −59 + 31i across c and 8.8 + 15i along c."]}, "run_times": {"this_property": ["r²SCAN single point with independent-particle optics (4 atoms, 864 k-points, 38 empty bands): 36 min on 4 vCPUs (AMD EPYC)."]}}